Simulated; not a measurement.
{"material": "anatase TiO₂, as a (112) film at +3% biaxial strain", "wanted": "its permittivity, soft modes and gap, as a capacitor's dielectric", "series": ["anatase TiO₂, as a (hkl) film at +3% biaxial strain: the film's plane changes", "anatase TiO₂, as a (112) film under biaxial strain: the strain changes"], "method": "Plane-wave PAW DFT in VASP 6.6.1 (a patched build, r10), at 0 K and without spin, in a neutral periodic cell, Ti₈O₁₆. It has a cutoff of 600 eV, mostly the GW potentials, a correction for Pulay stress, and 8 k-points, moved a quarter of a step off Γ. The learned potential PET-MAD searched for distortions from 33 shaken starts, and PBEsol relaxed its lowest minimum. Each functional relaxed the atoms and the lattice itself, and went on downhill wherever a vibration at Γ was unstable, alone or with a strain, whose stiffness was taken from the learned potential. So only distortions with this cell's period were tried. The film is a bulk cell with no surfaces, which can stretch and shear out of its plane. Its strain is counted from the stress-free cell's lattice in the same functional, made tetragonal at its own volume, and is positive in tension. Force constants are by central differences: along all 69 directions in PBEsol, and along the soft and polar ones (15 in r²SCAN+rVV10 and 16 in the LDA) in the others, with PBEsol's between the rest. Optical permittivities and Born charges are by perturbation theory, which VASP doesn't have for meta-GGAs. So each permittivity that is labelled r²SCAN+rVV10 has that functional's structure and forces, but PBEsol's optical part and Born charges on that structure. For fields of 1 MV/cm, the atoms are relaxed at fixed strain under the field's forces on their zero-field Born charges, with the symmetry that the field leaves. Gaps are on a finer mesh through Γ. A hybrid's is for the r²SCAN+rVV10 structure, as PBEsol's gap there plus the hybrid's change from it on a coarse mesh. The dielectric-dependent hybrid is PBE0 with its share of exact exchange set to 1 over PBEsol's mean optical permittivity there. G₀W₀'s gap is likewise PBEsol's plus its change, from PBEsol's orbitals in the primitive cell, with full-frequency screening and the basis extrapolated from cutoffs of 250 and 400 eV.", "definitions": "Permittivities are relative and at fixed strain, for one domain with classical ions at 0 K, and have no part from moving walls, hopping defects or carriers. a, b and c are the conventional axes of the ideal anatase structure, as this cell deforms them. Where it shears them, values along a, b and c are along the three perpendicular directions that lie nearest to them. A mean is a third of the trace. A numerical range is for every force constant being 0.1 eV/Å² stiffer or softer, and a permittivity is given as over a value where a direction that carries a dipole is too flat to resolve. The permittivity between two fields is the change in electric displacement over the change in field, each applied to the relaxed cell. An axis's soft mode is the lowest transverse vibration that gives at least a tenth of the ions' permittivity along it, or else the one that gives most. Where several give about a tenth, a slight change in the forces can change which that is. Even with no strain, a film's plane can split equal vibrations, and so their share. A negative frequency is an imaginary one. A polar distortion is one that allows a polarisation which the ions on their ideal sites wouldn't, and may be only a dopant's off-centring. Shifts are from the nearest ideal sites, less the anions' mean shift. Their polarisation has no part from the electrons, and includes that of the atoms that move around a dopant or vacancy, which isn't ferroelectricity. Space groups hold within 0.012 Å, and coordinations are Hoppe's effective ones. A cell's framework is the bonds of the cations on Ti's sites, up to 1.3 times each one's mean length. The cell counts as its phase while it keeps most of the ideal framework's bonds, gains few others, and keeps roughly its shape, so it may be tilted, distorted, or rebuilt around a dopant.", "known_errors": ["Against measurements, where the first method is judged by marks that were set beforehand. In these checks alone, a cell with any polar distortion counts as having a 1/ε of 0, since none of the measured crystals is ferroelectric.", "1/ε of rutile, anatase, SnO₂ and GeO₂ at room temperature, in r²SCAN+rVV10, PBEsol and the LDA: 7 values are off by a mean 27%, 31% and 21%, or with signs −23%, −31% and −19% (mark 20%). That misses.", "1/ε of rutile, titanates and BaZrO₃ under 50 K, in r²SCAN+rVV10, PBEsol and the LDA: 6 values are off by a mean 32%, 49% and 31%, or with signs −27%, −49% and −2.7% (mark 20%). That misses.", "1/ε between undoped oxides or their axes, in r²SCAN+rVV10, PBEsol and the LDA: 20 changes are off by 23%, 24% and 26% of their mean size (mark 50%); the sign is right in 20, 20 and 20 of 20 (mark 80%). That passes. Scored again afterwards, with each polar cell's own permittivity: 20 changes are off by 24%, 26% and 26% of their mean size; the sign is right in 20, 19 and 20 of 20.", "Anatase's soft mode under strain, with no measurement on strained rutile, in r²SCAN+rVV10, PBEsol and the LDA: 3 changes are off by 113%, 121% and 62% of their mean size (mark 50%); the sign is right in 3, 3 and 3 of 3 (mark 100%). That misses.", "SrTiO₃'s permittivity between ±1 MV/cm at room temperature, from a fit that is probably extrapolated, and which of two directions in rutile a field lowers more, in r²SCAN+rVV10, PBEsol and the LDA: 1 value is off by 39%, 54% and 17%, or with signs 39%, 54% and 17% (mark 30%); the sign is right in 1, 1 and 1 of 1 (mark 100%). That misses.", "Undoped oxides' soft modes at room temperature, in r²SCAN+rVV10, PBEsol and the LDA: 11 values are off by a mean 17%, 27% and 15%, or with signs −14%, −27% and −9% (mark 15%). That misses.", "Lattice constants from rutile to RuO₂, IrO₂ and SnO₂, in r²SCAN+rVV10, PBEsol and the LDA: 6 changes are off by 10%, 17% and 16% of their mean size (mark 20%); the sign is right in 6, 6 and 6 of 6 (mark 100%). That passes.", "Undoped oxides' lattice constants at room temperature, in r²SCAN+rVV10, PBEsol and the LDA: 12 values are off by a mean 0.2%, 0.3% and 1.2%, or with signs −0.2%, −0.3% and −1.2% (mark 0.5%). That passes.", "Undoped oxides' optical permittivity, which for the first method is PBEsol's on its structure, in r²SCAN+rVV10, PBEsol and the LDA: 7 values are off by a mean 15%, 16% and 15%, or with signs 15%, 16% and 15% (mark 10%). That misses.", "Undoped oxides' gaps, mostly optical ones, in HSE06, the dielectric-dependent hybrid, r²SCAN+rVV10, PBEsol and the LDA: 18 values are off by a mean 8%, 6%, 29%, 42% and 40%, or with signs −2.6%, 3.0%, −29%, −42% and −40% (mark 10%); 11 changes are off by 38%, 20%, 38%, 48% and 43% of their mean size (mark 50%); the sign is right in 10, 11, 10, 9 and 10 of 11 (mark 80%). That passes.", "A ferroelectric cell's permittivity is that of one frozen domain. So a dopant or strain that makes it more polar can lower it here, and yet raise it at room temperature, by bringing the Curie point nearer. No such permittivity has a check against measurements.", "A finer k-mesh moved a soft mode's force constant by up to 0.1 eV/Å² in rutile, anatase and SrTiO₃, which is about 3% of a permittivity of 100, and 30% of one of 1,000. Equivalent axes can differ by as much. Four cases were repeated whole on finer meshes, which moved their gaps by under 1%.", "In the first 63 repeats in Quantum ESPRESSO, with other potentials, PBEsol's 1/ε differed by a median 3%. Soft crystals differed more: KTaO₃'s permittivity was about 330 here and 2,500 there, and BaO's 109 and 75.", "The learned potential slightly favours polar forms. Of the first 135 cells that were searched again from another seed, two ended lower, by 1 and 4 meV per formula unit. "], "static_permittivity_normal_to_the_film": {"r²SCAN+rVV10": 48.9, "PBEsol": 54.0, "LDA": 43.3}, "static_permittivity_along_a_b_c": {"r²SCAN+rVV10": [69.8, 69.8, 30.7], "PBEsol": [76.4, 76.4, 32.5], "LDA": [60.4, 60.4, 30.0]}, "mean_static_permittivity": {"r²SCAN+rVV10": 56.7, "PBEsol": 61.8, "LDA": 50.3}, "principal_static_permittivities": {"r²SCAN+rVV10": [28.7, 65.8, 75.8], "PBEsol": [31.1, 70.3, 84.1], "LDA": [28.2, 57.0, 65.7]}, "optical_permittivity_along_a_b_c": {"PBEsol on the r²SCAN+rVV10 structure": [6.89, 6.89, 6.4], "PBEsol": [6.87, 6.87, 6.39], "LDA": [6.91, 6.91, 6.39]}, "normal to the film": {"static_permittivity's_numerical_range": {"r²SCAN+rVV10": [48.2, 49.5], "PBEsol": [53.3, 54.8], "LDA": [42.8, 43.8]}, "permittivity_between_fields_of_±1_MV_per_cm": {"r²SCAN+rVV10": 48.7, "PBEsol": 53.8, "LDA": 43.2}, "polarisation_gained_in_each_field_uC_per_cm2": {"r²SCAN+rVV10": [4.23, 4.23], "PBEsol": [4.67, 4.67], "LDA": [3.74, 3.74]}, "energy_stored_in_each_field_J_per_cm3": {"r²SCAN+rVV10": [2.11, 2.11], "PBEsol": [2.33, 2.33], "LDA": [1.87, 1.87]}}, "soft_mode_along_a_b_c_per_cm": {"r²SCAN+rVV10": [217, 217, 323], "PBEsol": [204, 204, 309], "LDA": [228, 228, 329]}, "its_share_of_the_ions'_permittivity": {"r²SCAN+rVV10": [0.5, 0.5, 0.9], "PBEsol": [0.5, 0.5, 0.93], "LDA": [0.47, 0.47, 0.92]}, "the_cell's_lowest_and_highest_optical_vibration_per_cm": {"PBEsol": [75, 784]}, "gap_eV": {"r²SCAN+rVV10": 2.5, "PBEsol": 2.11, "LDA": 2.08, "HSE06": 3.63, "dielectric-dependent hybrid": 3.43, "G₀W₀": 3.82}, "dielectric-dependent_hybrid's_share_of_exact_exchange": 0.149, "space_group": {"r²SCAN+rVV10": "C2/c", "PBEsol": "C2/c", "LDA": "C2/c"}, "a_b_c_A": {"r²SCAN+rVV10": [3.791, 3.791, 9.701], "PBEsol": [3.784, 3.784, 9.732], "LDA": [3.755, 3.755, 9.636]}, "angles_deg": {"r²SCAN+rVV10": [92.0, 92.0, 93.0], "PBEsol": [92.0, 92.0, 93.0], "LDA": [92.0, 92.0, 93.1]}, "volume_per_formula_unit_A3": {"r²SCAN+rVV10": 34.76, "PBEsol": 34.75, "LDA": 33.88}, "mean_polar_shift_of_Ti_along_a_b_c_A": {"r²SCAN+rVV10": [0.0, 0.0, 0.0], "PBEsol": [0.0, 0.0, 0.0], "LDA": [0.0, 0.0, 0.0]}, "as_a_film": {"normal_along_a_b_c": [0.62, 0.62, 0.49], "mean_stress_in_the_plane_GPa": {"r²SCAN+rVV10": 7.0, "PBEsol": 6.6, "LDA": 6.8}, "energy_over_the_stress-free_cell_meV_per_formula_unit": {"r²SCAN+rVV10": 45.5, "PBEsol": 42.4, "LDA": 42.7}}, "what_explains_them_in_r²SCAN+rVV10": {"by_element": {"Ti": {"mean_bond_A": 1.96, "shortest_bond_A": 1.942, "coordination": 6.0, "largest_shift_A": 0.05, "mean_PBEsol_born_charge_along_a_b_c_e": [6.5, 6.5, 5.76]}, "O": {"largest_shift_A": 0.06, "mean_PBEsol_born_charge_along_a_b_c_e": [-3.25, -3.25, -2.88]}}, "framework's_bonds": {"ideal": 48, "lost": 0, "new": 0}, "valence_edge": {"over_the_mean_potential_at_the_oxygen_cores_eV": 122.31, "elements'_shares": {"O": 0.98}}, "conduction_edge": {"over_the_mean_potential_at_the_oxygen_cores_eV": 124.8, "elements'_shares": {"Ti": 0.98}}}, "changes": {"from": "anatase TiO₂, as a (112) film at 0% biaxial strain", "1000 over the static permittivity normal to the film": {"r²SCAN+rVV10": 0.6, "PBEsol": 0.3, "LDA": 1.8, "methods_agree_on_the_sign": "too close to tell"}, "1000 over the mean static permittivity": {"r²SCAN+rVV10": -3.3, "PBEsol": -3.0, "LDA": -2.5, "methods_agree_on_the_sign": "yes"}, "the permittivity between fields of ±1 MV/cm normal to the film": {"r²SCAN+rVV10": -1.5, "PBEsol": -0.9, "LDA": -3.6, "methods_agree_on_the_sign": "too close to tell"}, "the gap, in eV": {"r²SCAN+rVV10": -0.05, "PBEsol": -0.03, "LDA": -0.03, "HSE06": -0.06, "dielectric-dependent hybrid": -0.07, "methods_agree_on_the_sign": "yes"}}, "r²SCAN+rVV10_structure": {"cell_A": [[3.69, 3.69, -0.117], [3.888, -3.888, 0.0], [0.198, 0.198, -9.697]], "fractional_positions": {"Ti": "0.0000 0.5097 0.5000; 0.5000 0.0097 0.5000; 0.2500 0.2403 0.2500; 0.0000 0.0097 0.0000; 0.2500 0.7403 0.7500; 0.7500 0.2403 0.7500; 0.7500 0.7403 0.2500; 0.5000 0.5097 0.0000", "O": "0.9964 0.4913 0.2946; 0.0036 0.4913 0.7054; 0.9964 0.9913 0.7946; 0.4964 0.9913 0.2946; 0.2464 0.2587 0.0446; 0.2536 0.2587 0.4554; 0.5036 0.9913 0.7054; 0.0036 0.9913 0.2054; 0.2464 0.7587 0.5446; 0.2536 0.7587 0.9554; 0.4964 0.4913 0.7946; 0.7464 0.2587 0.5446; 0.7464 0.7587 0.0446; 0.7536 0.7587 0.4554; 0.7536 0.2587 0.9554; 0.5036 0.4913 0.2054"}}, "run_times": ["a search with the learned potential PET-MAD, 2 runs (24 atoms): 51 to 60 s each on 16 vCPUs (AMD EPYC, Intel Xeon).", "PBEsol relaxation in VASP, 4 runs (24 atoms): 93 to 194 s each on 16 vCPUs (AMD EPYC, Intel Xeon).", "PBEsol forces on displaced atoms in VASP, 2 runs (24 atoms): 558 to 1,098 s each on 16 vCPUs (AMD EPYC).", "r²SCAN+rVV10 relaxation in VASP, 2 runs (24 atoms): 640 to 715 s each on 16 vCPUs (Intel Xeon).", "PBEsol permittivity and Born charges by perturbation theory in VASP, 3 runs (24 atoms): 623 to 895 s each on 16 vCPUs (AMD EPYC).", "r²SCAN+rVV10 forces on displaced atoms in VASP, 2 runs (24 atoms): 898 to 1,216 s each on 16 vCPUs (AMD EPYC).", "r²SCAN+rVV10 relaxation under constant forces in VASP (24 atoms): 519 s on 16 vCPUs (Intel Xeon).", "r²SCAN+rVV10 levels on a fine mesh in VASP (24 atoms): 351 s on 16 vCPUs (AMD EPYC).", "PBEsol relaxation under constant forces in VASP (24 atoms): 138 s on 16 vCPUs (AMD EPYC).", "PBEsol levels on a fine mesh in VASP, 3 runs (24 atoms): 258 to 338 s each on 16 vCPUs (AMD EPYC).", "LDA relaxation in VASP, 2 runs (24 atoms): 152 to 190 s each on 16 vCPUs (Intel Xeon).", "LDA forces on displaced atoms in VASP, 3 runs (24 atoms): 139 to 400 s each on 16 vCPUs (AMD EPYC).", "LDA permittivity and Born charges by perturbation theory in VASP (24 atoms): 475 s on 16 vCPUs (AMD EPYC).", "LDA relaxation under constant forces in VASP (24 atoms): 125 s on 16 vCPUs (AMD EPYC).", "LDA levels on a fine mesh in VASP (24 atoms): 173 s on 16 vCPUs (Intel Xeon).", "HSE06 single point in VASP, 2 runs (24 atoms): 471 to 485 s each on 32 vCPUs (AMD EPYC, Intel Xeon).", "dielectric-dependent hybrid single point in VASP (24 atoms): 467 s on 32 vCPUs (AMD EPYC).", "PBEsol levels corrected by G₀W₀ in VASP (6 atoms): 2,005 s on 32 vCPUs (AMD EPYC)."]}